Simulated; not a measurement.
{"formula": "C13H8BrNOS", "space_group": "P2_1", "property": "refractive index and optical absorption", "method": {"name": "r²SCAN+rVV10 by independent particles, moved to HSE06's gap, without excitons, local fields, phonons or spin–orbit coupling", "program": "dft", "known_error": "In our tests on three crystals of molecules or rare-gas atoms the refractive index was 6 to 9% too high, partly because their relaxed cells are denser than the measured ones."}, "notes": ["Local fields, which are strong in a molecule or a molecular ion, would lower the index most along its bonds, and can halve the birefringence, though they hardly changed a carbonate's.", "The onsets rest on HSE06's gap, which is too narrow in such crystals, and leave out excitons, which lower a real edge and so take back much of that error, or reverse it. In our two tests, that gap lay 0.3 and 0.4 eV above the measured edge of absorption.", "Coordinates of k are in the reciprocal axes of the conventional cell.", "The remaining notes are on the crystal's structure and ground state.", "In a crystal of molecules, the gap in r²SCAN+rVV10 was typically 35 to 45% narrower than by G₀W₀ in our tests."], "structure": {"cell": {"a": 7.44, "b": 3.908, "c": 19.058, "beta": 94.67}, "sites": [["C", "2a", 0.021, 0.02, 0.0945], ["C", "2a", 0.0473, 0.3678, 0.3557], ["C", "2a", 0.0573, 0.2064, 0.421], ["C", "2a", 0.0781, 0.3665, 0.7713], ["C", "2a", 0.0996, 0.809, 0.2126], ["C", "2a", 0.1472, 0.887, 0.1447], ["C", "2a", 0.1541, 0.5751, 0.8875], ["C", "2a", 0.2056, 0.5, 0.8209], ["C", "2a", 0.2049, 0.4945, 0.3303], ["C", "2a", 0.2216, 0.1629, 0.4606], ["C", "2a", 0.2379, 0.6905, 0.2662], ["C", "2a", 0.3684, 0.4323, 0.3695], ["C", "2a", 0.3814, 0.2648, 0.4335], ["H", "2a", 0.0653, 0.6068, 0.5596], ["H", "2a", 0.0589, 0.0801, 0.0423], ["H", "2a", 0.082, 0.8879, 0.674], ["H", "2a", 0.1179, 0.3249, 0.7187], ["H", "2a", 0.2254, 0.0461, 0.5122], ["H", "2a", 0.2841, 0.8411, 0.1315], ["H", "2a", 0.3422, 0.5455, 0.8075], ["H", "2a", 0.5113, 0.2136, 0.4613], ["O", "2a", 0.3326, 0.3104, 0.6394], ["N", "2a", 0.4063, 0.769, 0.2594], ["S", "2a", 0.4528, 0.064, 0.6803], ["Br", "2a", 0.3296, 0.759, 0.9548]], "relaxed_in": "r²SCAN+rVV10", "starting_structure": "a measured one from the Crystallography Open Database"}, "values": {"refractive_index_at_long_wavelengths": 1.93, "electronic_permittivity": 3.71, "refractive_index_at_589_nm": 2.02, "refractive_index_at_589_nm_by_polarisation": {"along b": 1.74, "at 26° from c": 1.99, "at 31° from a": 2.29}, "birefringence_at_long_wavelengths": 0.445, "birefringence_at_589_nm": 0.549, "abbe_number": 12, "onset_of_direct_absorption_at_1_per_μm_eV": 3.38, "onset_above_band_gap_eV": 0.01, "onset_of_direct_absorption_at_10_per_μm_eV": 3.38, "direct_absorption_at_589_nm_per_μm": 0, "efficiency_of_an_ideal_solar_cell_0.5_μm_thick_by_direct_absorption_percent": 1.6}, "ground_state": {"method": "r²SCAN+rVV10", "program": "dft", "energy_above_hull_meV_per_atom": 317, "magnetic_order": "none"}, "notes_on_the_results": {"notes": ["Every transition is moved up by 0.87 eV, which makes the least direct gap 3.38 eV, as in HSE06. That is also its band gap, to within 0.02 eV.", "The transition across r²SCAN+rVV10's least direct gap, at the zone-boundary point k = (0.5, 0.5, 0), is weak: its Kane energy 2|p|²/m is 0.85 eV, as a mean over polarisations. Several states lie at each end, and the Kane energy is summed over those at one end. The first transition at that point whose mean Kane energy is 1 eV or more lies 0.73 eV higher. But absorption is strong just above that gap, so the transition across the least direct gap doesn't describe the edge.", "The polarisations' onsets lie close together: their spread, from where one reaches 1 per μm to where all do, is 0.02 eV.", "Up to 10 eV, the mean ε₂, smoothed by 0.1 eV, has 6 peaks, of which the lowest in energy and the most prominent are 3.4 at 3.6 eV, 2.8 at 4.2 eV, 2.7 at 5.1 eV and 4.8 at 5.7 eV."]}, "run_times": {"this_property": ["HSE06 single point with band energies (50 atoms, 18 k-points, bands at 6 k-points): 42 s on 16 vCPUs (AMD EPYC).", "r²SCAN+rVV10 single point with independent-particle optics (50 atoms, 30 k-points, 213 bands, k·p interpolation between the k-points): 50 s on 16 vCPUs (AMD EPYC).", "r²SCAN+rVV10 single point with independent-particle optics (50 atoms, 30 k-points, 1 k-point for the optics, 73 empty bands): 28 s on 16 vCPUs (AMD EPYC).", "Together these used 32 vCPU-minutes."]}}